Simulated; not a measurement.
{"formula": "C23H32N4", "space_group": "P1", "property": "band gap under pressure", "method": {"name": "r²SCAN+rVV10, from cells of slightly less and more volume with the shape and atoms relaxed, at 0 K", "program": "dft", "known_error": "In our tests of r²SCAN on nine mostly stiff crystals without moments, the gap's dE/d ln V was on average 1.0 eV from the measured one and its dE/dP 7 meV per GPa, though a soft crystal's error per GPa can be many times that."}, "notes": ["Its molecules, chains or layers are only weakly bound to one another, so the modulus, and any slope per GPa, is rough.", "The remaining notes are on the crystal's structure and ground state.", "In a crystal of molecules, the gap in r²SCAN+rVV10 was typically 35 to 45% narrower than by G₀W₀ in our tests."], "caution": "Some of these results are doubtful; see the notes after them.", "structure": {"cell": {"a": 7.95, "b": 8.28, "c": 8.417, "alpha": 78.66, "beta": 65.48, "gamma": 79.9}, "sites": [["C", "1a", 0, 0, 0], ["C", "1a", 0.0025, 0.0287, 0.8274], ["C", "1a", 0.0587, 0.1411, 0.5242], ["C", "1a", 0.0829, 0.1435, 0.6776], ["C", "1a", 0.1876, 0.4334, 0.0701], ["C", "1a", 0.2513, 0.5719, 0.4193], ["C", "1a", 0.2941, 0.668, 0.8334], ["C", "1a", 0.3934, 0.8734, 0.1702], ["C", "1a", 0.44, 0.5763, 0.2767], ["C", "1a", 0.4732, 0.853, 0.5692], ["C", "1a", 0.4749, 0.4301, 0.7892], ["C", "1a", 0.5337, 0.2523, 0.8276], ["C", "1a", 0.5585, 0.5481, 0.652], ["C", "1a", 0.5736, 0.452, 0.2143], ["C", "1a", 0.5797, 0.2723, 0.2824], ["C", "1a", 0.6806, 0.6958, 0.0437], ["C", "1a", 0.7396, 0.537, 0.5005], ["C", "1a", 0.8204, 0.815, 0.9886], ["C", "1a", 0.8534, 0.4398, 0.9398], ["C", "1a", 0.8751, 0.9082, 0.6607], ["C", "1a", 0.8873, 0.872, 0.0966], ["C", "1a", 0.8922, 0.9104, 0.8196], ["C", "1a", 0.9558, 0.0228, 0.5151], ["H", "1a", 0.07, 0.0655, 0.0501], ["H", "1a", 0.0584, 0.5146, 0.1164], ["H", "1a", 0.1213, 0.2293, 0.4083], ["H", "1a", 0.1646, 0.2337, 0.6822], ["H", "1a", 0.1566, 0.3147, 0.0577], ["H", "1a", 0.1443, 0.6312, 0.3702], ["H", "1a", 0.1806, 0.7599, 0.8922], ["H", "1a", 0.2572, 0.4155, 0.1611], ["H", "1a", 0.2205, 0.4452, 0.4763], ["H", "1a", 0.2346, 0.6394, 0.5255], ["H", "1a", 0.2725, 0.8936, 0.2912], ["H", "1a", 0.3398, 0.9278, 0.5966], ["H", "1a", 0.3456, 0.8619, 0.0673], ["H", "1a", 0.4332, 0.1737, 0.8337], ["H", "1a", 0.471, 0.9813, 0.1266], ["H", "1a", 0.4427, 0.239, 0.3758], ["H", "1a", 0.5333, 0.8306, 0.4321], ["H", "1a", 0.5488, 0.2248, 0.9537], ["H", "1a", 0.566, 0.9172, 0.5952], ["H", "1a", 0.631, 0.1933, 0.1783], ["H", "1a", 0.6349, 0.7002, 0.933], ["H", "1a", 0.6677, 0.2161, 0.7262], ["H", "1a", 0.6753, 0.2388, 0.3505], ["H", "1a", 0.7253, 0.5699, 0.3742], ["H", "1a", 0.8077, 0.411, 0.5068], ["H", "1a", 0.7804, 0.4455, 0.8521], ["H", "1a", 0.7985, 0.816, 0.6525], ["H", "1a", 0.8315, 0.6191, 0.504], ["H", "1a", 0.893, 0.3104, 0.9785], ["H", "1a", 0.8554, 0.8252, 0.2344], ["H", "1a", 0.9412, 0.0214, 0.3926], ["H", "1a", 0.9784, 0.5031, 0.8642], ["N", "1a", 0.311, 0.5086, 0.8994], ["N", "1a", 0.4422, 0.6943, 0.6828], ["N", "1a", 0.5136, 0.7296, 0.2012], ["N", "1a", 0.7393, 0.521, 0.0932]], "relaxed_in": "r²SCAN+rVV10", "starting_structure": "a measured one from the Crystallography Open Database"}, "values": {"gap_slope_with_pressure_meV_per_GPa": -53.4, "gap_slope_with_log_volume_eV": 0.5, "least_direct_gap_slope_with_log_volume_eV": 0.54, "hydrostatic_bulk_modulus_GPa": 9.4}, "ground_state": {"method": "r²SCAN+rVV10", "program": "dft", "energy_above_hull_meV_per_atom": 154, "band_gap_eV": 2.45, "magnetic_order": "none"}, "notes_on_the_results": {"notes": ["With 2% less and more volume (steps of 0.02 in ln V), and the shape and atoms relaxed, the pressure changes by +0.20 and −0.18 GPa, which is a bulk modulus of 9.4 GPa. Each 1% of volume changes a by 0.34%, b by 0.21% and c by 0.67%, and the angles too.", "The r²SCAN+rVV10 gap changes by −14 meV when squeezed and by +7 meV when stretched, so dE/d ln V is 0.50 eV and dE/dP is −53.4 meV per GPa. The two sides differ, so that slope is rough.", "The least direct gap changes by −14 meV when squeezed and by +7 meV when stretched, so its dE/d ln V is 0.54 eV and its dE/dP is −57.1 meV per GPa. The two sides differ, so that slope is rough.", "A slope of under 1 eV in the volume is within the method's error, so even its sign is unsure.", "The remaining notes are on the crystal's structure and ground state.", "Its volume ends 5% smaller than in the measured structure from which it began. The calculation leaves out thermal and zero-point expansion."]}, "run_times": {"this_property": ["r²SCAN+rVV10 relaxation in a fixed cell, 11 runs (59 atoms, 96 k-points): from 70 s (7 steps) to 4.1 min (9 steps) on 16 vCPUs, summing to 33 min.", "r²SCAN+rVV10 single point with band energies, 3 runs (59 atoms, 3×3×3 k-mesh): from 26 s (bands at 49 k-points) to 39 s (bands at 53 k-points) on 16 vCPUs (Intel Xeon), summing to 92 s.", "Together these used 9.1 vCPU-hours."]}}